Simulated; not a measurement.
{"material": "NiSi₂ on ZnSe(001)", "family": "semiconductors under one contact", "design": {"semiconductor": "ZnSe", "face": "(001)", "contact": "NiSi2"}, "name": "NiSi₂ on ZnSe(001)", "semiconductor": "ZnSe", "semiconductor_face": "(001)", "contact": "NiSi2", "contact_structure": "fluorite type", "contact_space_group": "Fm-3m", "spin": "none, so any magnetic order is left out", "terminating_element": null, "segregated_element": null, "method": "Periodic cells of alternating semiconductor and contact, each with two interfaces and its own orientation of the contact, which takes the strain. The learned potential PET-MAD chose each cell's endings and arrangement. Our DFT code then relaxed all but the semiconductor's middle in r²SCAN (PAW, 480 eV). A barrier joins r²SCAN's Fermi level to the bulk's HSE06 band edges through the electrostatic potential in that middle, with spin–orbit coupling in the valence edge. It and the interface energy are means of the cell's two interfaces. The interface energy is against the bulk semiconductor and the strained contact, whose strain energy is the learned potential's, at the chemical potentials given, which are in the middle of any range that is left free, and against the pure element for any added atoms. That with no reservoir has each cell at the potentials that favour it least, of those that the two crystals allow. A relaxation has settled once its forces are under 0.12 eV/Å and the next step promises under 0.03 eV, or once they are under 0.35 eV/Å and two steps have gained under 0.03 eV.", "check_against_measurements": {"summary": "The calculated electron barriers were compared with 84 published values, for cleanly laid metals and a few silicides on 16 semiconductors, and their difference between two semiconductors under one contact was 0.42 eV off (root mean square), or 0.38 eV without two partly finished cases. Diamond, SiC, GaN and ZnO were then set aside, as their barriers had been 0.6 to 1.2 eV off in separate checks of changing the contact, and on the other eleven it was 0.30 eV off, against 0.58 eV for predicting none, with barriers that were 0.16 eV too low on average, and nearly 0.4 eV on ZnS, ZnTe and CdTe. The difference between two contacts on one III–V crystal was worse than predicting none, and so was that between two nitrides or other such compounds on Si or Ge. On Ge, counting a later comparison, six of the seven contacts that were calculated under 0.35 eV measure 0.49 to 0.60. The ordered alloys, InAs, GaSb, AlSb, AlP, BP, BAs, BeTe, CdSe, the polar faces of CdS, compound contacts on any of these but Si and Ge, hole barriers, interface energies and the effect of changing the face are unchecked.", "properties": {"electron barrier": {"bar": "missed, with an error in a change of 0.42 eV, against a bar of 0.40 and 1.50 for predicting no change, once two partly finished cases are counted", "least_change_taken_as_resolved": "0.45 eV"}}, "failed": {"a barrier's change between two contacts on one III–V crystal": "an error in a change of 0.22 eV, against a bar of 0.40 and 0.17 for predicting no change", "a barrier's change between two nitrides or other such compounds on Si or Ge": "an error in a change of 0.36 eV, against a bar of 0.40 and 0.26 for predicting no change"}}, "notes": ["with one cell, the barrier is that of the arrangement found, and another search could give a different one", "every interface is clean and at 0 K; the search lets the outer 3 to 4 Å of each crystal mix, which for a reactive metal can take up most or all of the contact, as that may be only 11 Å thick", "the search is short and can miss the lowest arrangement, and the barriers have no image lowering or band bending", "the k-mesh is shifted to leave out the zone's centre, so states at a band's very edge aren't sampled; a negative barrier means that the Fermi level lies in the band, and its size is rough", "VASP supplied the band edges' small steps from the k-mesh to the true extrema, and the spin–orbit shift"], "caution": "Some of these results are doubtful; see the notes after them.", "electron_barrier_eV": 0.86, "hole_barrier_eV": 1.43, "hse06_band_gap_eV": 2.29, "interface_energy_J_per_m2": 0.49, "interface_energy_with_no_reservoir_J_per_m2": 1.18, "values_are": "means over the cells", "cells_without_a_result": 0, "barrier_standard_error_eV": 0.14, "barrier_standard_error_is": "from the 0.14 eV by which such a contact's cells usually scatter", "chemical_potentials_against_the_elements_eV": {"Zn": -0.85, "Se": -0.85, "Ni": -0.53, "Si": -0.26}, "cells": [{"contact_face": "(100)", "contact_strains_percent": [5.2, 5.2], "area_angstrom2": 64.2, "formula": "Ni24Se36Si40Zn32", "electron_barrier_eV": 0.86, "hole_barrier_eV": 1.43, "interface_energy_J_per_m2": 0.49, "k_mesh": [4, 4, 1], "largest_force_eV_per_angstrom": 0.025, "relaxation_settled": true, "thickest_mixed_layer_angstrom": 0.0, "contact_atoms": 64, "contact_atoms_over_3.6_angstrom_from_the_semiconductors": 48, "structure_from_the_learned_potential": {"lattice_angstrom": [[8.015, 0.0, 0.0], [0.0, 8.015, 0.0], [0.003, -0.015, 38.219]], "species": ["Ni", "Ni", "Ni", "Ni", "Si", "Si", "Si", "Si", "Si", "Si", "Si", "Si", "Ni", "Ni", "Ni", "Ni", "Se", "Se", "Se", "Se", "Zn", "Zn", "Zn", "Zn", "Se", "Se", "Se", "Se", "Zn", "Zn", "Zn", "Zn", "Se", "Se", "Se", "Se", "Zn", "Zn", "Zn", "Zn", "Se", "Se", "Se", "Se", "Zn", "Zn", "Zn", "Zn", "Se", "Se", "Se", "Se", "Zn", "Zn", "Zn", "Zn", "Se", "Se", "Se", "Se", "Zn", "Zn", "Zn", "Zn", "Se", "Se", "Se", "Se", "Zn", "Zn", "Zn", "Zn", "Se", "Se", "Se", "Se", "Zn", "Zn", "Zn", "Zn", "Se", "Se", "Se", "Se", "Ni", "Ni", "Ni", "Ni", "Si", "Si", "Si", "Si", "Si", "Si", "Si", "Si", "Ni", "Ni", "Ni", "Ni", "Si", "Si", "Si", "Si", "Si", "Si", "Si", "Si", "Ni", "Ni", "Ni", "Ni", "Si", "Si", "Si", "Si", "Si", "Si", "Si", "Si", "Ni", "Ni", "Ni", "Ni", "Si", "Si", "Si", "Si", "Si", "Si", "Si", "Si"], "cartesian_positions_angstrom": [[6.017, 2.014, -15.318], [2.009, 2.014, -15.318], [6.017, 6.021, -15.318], [2.009, 6.021, -15.318], [4.015, 2.012, -14.022], [0.008, 2.012, -14.022], [0.008, 6.019, -14.022], [4.015, 6.019, -14.022], [6.013, 8.026, -13.953], [2.006, 8.026, -13.953], [6.013, 4.019, -13.953], [2.006, 4.019, -13.953], [4.011, 8.024, -12.842], [0.003, 8.024, -12.842], [0.003, 4.017, -12.842], [4.011, 4.017, -12.842], [4.01, 2.01, -11.332], [4.01, 6.018, -11.332], [0.003, 6.018, -11.332], [0.003, 2.01, -11.332], [6.013, 2.002, -9.913], [2.006, 2.002, -9.913], [6.013, 6.009, -9.913], [2.006, 6.009, -9.913], [6.013, 8.014, -8.513], [2.006, 8.014, -8.513], [6.013, 4.007, -8.513], [2.006, 4.007, -8.513], [4.009, 0.001, -7.079], [4.009, 4.008, -7.079], [0.002, 0.001, -7.079], [0.002, 4.008, -7.079], [4.007, 6.012, -5.674], [4.007, 2.004, -5.674], [0.0, 6.012, -5.674], [0.0, 2.004, -5.674], [6.011, 2.004, -4.25], [6.011, 6.011, -4.25], [2.004, 2.004, -4.25], [2.004, 6.011, -4.25], [6.011, 4.007, -2.834], [6.011, 8.014, -2.834], [2.004, 4.007, -2.834], [2.004, 8.014, -2.834], [0.0, 8.014, -1.417], [0.0, 4.007, -1.417], [4.007, 8.014, -1.417], [4.007, 4.007, -1.417], [0.0, 2.004, 0.0], [0.0, 6.011, 0.0], [4.007, 2.004, 0.0], [4.007, 6.011, 0.0], [2.004, 6.011, 1.417], [2.004, 2.004, 1.417], [6.011, 6.011, 1.417], [6.011, 2.004, 1.417], [2.004, 8.014, 2.834], [2.004, 4.007, 2.834], [6.011, 8.014, 2.834], [6.011, 4.007, 2.834], [4.007, 4.007, 4.25], [4.007, 8.014, 4.25], [0.0, 4.007, 4.25], [0.0, 0.0, 4.25], [4.005, 6.011, 5.674], [4.005, 2.003, 5.674], [-0.002, 6.011, 5.674], [-0.002, 2.003, 5.674], [6.009, 6.01, 7.079], [2.002, 6.01, 7.079], [6.009, 2.002, 7.079], [2.002, 2.002, 7.079], [6.006, 4.006, 8.513], [6.006, 8.013, 8.513], [1.999, 4.006, 8.513], [1.999, 8.013, 8.513], [-0.006, 0.004, 9.913], [-0.006, 4.011, 9.914], [4.002, 4.011, 9.914], [4.002, 0.004, 9.914], [0.001, 6.012, 11.332], [4.008, 6.012, 11.332], [0.001, 2.005, 11.332], [4.008, 2.005, 11.332], [2.007, 6.011, 12.838], [6.014, 6.011, 12.838], [6.014, 2.004, 12.838], [2.007, 2.004, 12.838], [2.007, 0.001, 13.95], [2.007, 4.008, 13.95], [6.014, 0.001, 13.95], [6.014, 4.008, 13.95], [0.003, 2.002, 14.017], [0.003, 6.009, 14.017], [4.01, 2.002, 14.017], [4.01, 6.009, 14.017], [0.006, 4.004, 15.316], [0.006, 8.012, 15.316], [4.013, 4.004, 15.316], [4.013, 8.012, 15.316], [4.012, 6.009, 16.568], [4.012, 2.002, 16.568], [0.005, 6.009, 16.568], [0.005, 2.002, 16.568], [6.018, 4.004, 16.526], [6.018, 8.011, 16.526], [2.01, 4.004, 16.526], [2.01, 8.011, 16.526], [2.011, 2.0, 17.84], [2.011, 6.007, 17.84], [6.018, 2.0, 17.84], [6.018, 6.007, 17.84], [2.01, 4.004, 19.107], [2.01, 8.011, 19.107], [6.017, 4.004, 19.107], [6.017, 8.011, 19.107], [4.015, 2.0, 19.108], [4.015, 6.007, 19.108], [0.008, 2.0, 19.108], [0.008, 6.007, 19.108], [0.008, 8.009, 20.38], [0.008, 4.002, 20.38], [4.015, 8.009, 20.38], [4.015, 4.002, 20.38], [0.008, 2.0, 21.646], [0.008, 6.007, 21.646], [4.015, 2.0, 21.646], [4.015, 6.007, 21.646], [2.011, 8.011, 21.69], [2.011, 4.004, 21.69], [6.019, 8.011, 21.69], [6.019, 4.004, 21.69]]}, "structure_relaxed_in_r2scan": {"lattice_angstrom": [[8.015, 0.0, 0.0], [0.0, 8.015, 0.0], [0.003, -0.01, 38.189]], "species": ["Ni", "Ni", "Ni", "Ni", "Si", "Si", "Si", "Si", "Si", "Si", "Si", "Si", "Ni", "Ni", "Ni", "Ni", "Se", "Se", "Se", "Se", "Zn", "Zn", "Zn", "Zn", "Se", "Se", "Se", "Se", "Zn", "Zn", "Zn", "Zn", "Se", "Se", "Se", "Se", "Zn", "Zn", "Zn", "Zn", "Se", "Se", "Se", "Se", "Zn", "Zn", "Zn", "Zn", "Se", "Se", "Se", "Se", "Zn", "Zn", "Zn", "Zn", "Se", "Se", "Se", "Se", "Zn", "Zn", "Zn", "Zn", "Se", "Se", "Se", "Se", "Zn", "Zn", "Zn", "Zn", "Se", "Se", "Se", "Se", "Zn", "Zn", "Zn", "Zn", "Se", "Se", "Se", "Se", "Ni", "Ni", "Ni", "Ni", "Si", "Si", "Si", "Si", "Si", "Si", "Si", "Si", "Ni", "Ni", "Ni", "Ni", "Si", "Si", "Si", "Si", "Si", "Si", "Si", "Si", "Ni", "Ni", "Ni", "Ni", "Si", "Si", "Si", "Si", "Si", "Si", "Si", "Si", "Ni", "Ni", "Ni", "Ni", "Si", "Si", "Si", "Si", "Si", "Si", "Si", "Si"], "cartesian_positions_angstrom": [[6.016, 2.01, -15.318], [2.009, 2.01, -15.318], [6.016, 6.018, -15.318], [2.009, 6.018, -15.318], [4.012, 2.01, -14.033], [0.005, 2.01, -14.033], [0.005, 6.018, -14.033], [4.012, 6.018, -14.033], [6.015, 8.021, -13.954], [2.008, 8.021, -13.954], [6.015, 4.014, -13.954], [2.008, 4.014, -13.954], [4.011, 8.021, -12.817], [0.004, 8.021, -12.817], [0.004, 4.014, -12.817], [4.011, 4.014, -12.817], [4.01, 2.009, -11.334], [4.01, 6.016, -11.334], [0.003, 6.016, -11.334], [0.003, 2.009, -11.334], [6.014, 2.005, -9.929], [2.007, 2.005, -9.929], [6.014, 6.012, -9.928], [2.007, 6.012, -9.928], [6.013, 8.016, -8.506], [2.006, 8.016, -8.506], [6.013, 4.008, -8.506], [2.006, 4.008, -8.506], [4.009, 0.001, -7.087], [4.009, 4.008, -7.087], [0.002, 0.001, -7.087], [0.002, 4.008, -7.087], [4.008, 6.012, -5.667], [4.008, 2.004, -5.667], [0.0, 6.012, -5.667], [0.0, 2.004, -5.667], [6.011, 2.004, -4.25], [6.011, 6.011, -4.25], [2.004, 2.004, -4.25], [2.004, 6.011, -4.25], [6.011, 4.007, -2.834], [6.011, 8.014, -2.834], [2.004, 4.007, -2.834], [2.004, 8.014, -2.834], [0.0, 8.014, -1.417], [0.0, 4.007, -1.417], [4.007, 8.014, -1.417], [4.007, 4.007, -1.417], [0.0, 2.004, 0.0], [0.0, 6.011, 0.0], [4.007, 2.004, 0.0], [4.007, 6.011, 0.0], [2.004, 6.011, 1.417], [2.004, 2.004, 1.417], [6.011, 6.011, 1.417], [6.011, 2.004, 1.417], [2.004, 8.014, 2.834], [2.004, 4.007, 2.834], [6.011, 8.014, 2.834], [6.011, 4.007, 2.834], [4.007, 4.007, 4.25], [4.007, 8.014, 4.25], [0.0, 4.007, 4.25], [0.0, 0.0, 4.25], [4.006, 6.011, 5.667], [4.006, 2.004, 5.667], [-0.001, 6.011, 5.667], [-0.001, 2.004, 5.667], [6.01, 6.01, 7.088], [2.002, 6.01, 7.088], [6.01, 2.003, 7.088], [2.002, 2.003, 7.088], [6.01, 4.007, 8.506], [6.01, 8.014, 8.506], [2.002, 4.007, 8.506], [2.002, 8.014, 8.506], [-0.002, 0.001, 9.931], [-0.002, 4.008, 9.931], [4.006, 4.008, 9.931], [4.006, 0.001, 9.931], [0.004, 6.011, 11.338], [4.011, 6.011, 11.338], [0.004, 2.004, 11.338], [4.011, 2.004, 11.338], [2.009, 6.009, 12.824], [6.016, 6.009, 12.824], [6.016, 2.002, 12.824], [2.009, 2.002, 12.824], [2.009, -0.002, 13.961], [2.009, 4.005, 13.961], [6.016, -0.002, 13.961], [6.016, 4.005, 13.961], [0.005, 2.001, 14.041], [0.005, 6.008, 14.041], [4.012, 2.001, 14.041], [4.012, 6.008, 14.041], [0.006, 4.004, 15.327], [0.006, 8.012, 15.327], [4.013, 4.004, 15.327], [4.013, 8.012, 15.327], [4.014, 6.008, 16.586], [4.014, 2.001, 16.586], [0.007, 6.008, 16.586], [0.007, 2.001, 16.586], [6.017, 4.004, 16.544], [6.017, 8.011, 16.544], [2.01, 4.004, 16.544], [2.01, 8.011, 16.544], [2.01, 2.001, 17.842], [2.01, 6.008, 17.842], [6.018, 2.001, 17.842], [6.018, 6.008, 17.842], [2.011, 4.004, 19.1], [2.011, 8.011, 19.1], [6.018, 4.004, 19.1], [6.018, 8.011, 19.1], [4.014, 2.001, 19.1], [4.014, 6.008, 19.1], [0.007, 2.001, 19.1], [0.007, 6.008, 19.1], [0.007, 8.012, 20.358], [0.007, 4.004, 20.358], [4.015, 8.012, 20.358], [4.015, 4.004, 20.358], [0.008, 2.001, 21.614], [0.008, 6.008, 21.614], [4.015, 2.001, 21.614], [4.015, 6.008, 21.614], [2.011, 8.012, 21.656], [2.011, 4.004, 21.656], [6.018, 8.012, 21.656], [6.018, 4.004, 21.656]]}}], "notes_on_the_results": {"notes": ["in cell 1 the two interfaces together are rich in the semiconductor's anions, as the search could choose among a face's endings and add atoms; a real contact with fewer to draw on could have another barrier", "the search could add or remove atoms at the chemical potentials given, as if from a reservoir, and the interface energy includes what that gained; had the two crystals been their only source, with pure elements left over, the same cells would give 1.18 J/m², or less if those elements reacted in turn", "the calculated gap is 0.2 to 0.4 eV narrower than the measured one"]}, "run_times": ["structure search with the learned potential PET-MAD, 5 runs (127 to 192 atoms): 400 to 861 s each on 16 vCPUs (AMD EPYC, Intel Xeon).", "r²SCAN relaxation in our DFT code (132 atoms): 109 s on 16 vCPUs (AMD EPYC).", "r²SCAN single point in our DFT code (132 atoms): 833 s on 16 vCPUs (Intel Xeon)."]}